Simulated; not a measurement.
{"film": "amorphous Sn–Zn oxide (Sn:Zn = 1:2)", "defect": "one H in an oxygen vacancy", "series": "Single H atoms in oxygen vacancies in amorphous Sn–Zn oxide (Sn:Zn = 1:2), from site to site", "method": "Plane-wave PAW DFT in our DFT code, at the one k-point (¼, ¼, ¼) and at the film's own fixed lattice. r²SCAN found the structures, with the middle of a smooth cutoff at 330 eV in the searches and then at 540 eV. HSE06, DD-PBE0 and HISS are single points at those structures, at 510 eV. DD-PBE0 has 1/ε∞ = 0.269 of exact exchange, by the film's calculated ε∞, and HISS is a double range-separated hybrid. An even number of electrons was relaxed without spin, and then tested for a lower magnetic state in r²SCAN, but in the hybrids only at saddles with a narrow gap. \"HSE06, relaxed\" is no single point, but has each structure converged again in HSE06. At each charge DFT relaxed starting structures about the site, and for a full shell that stayed there a learned potential proposed more. The lowest form at the site was taken, which needn't be the lowest in the cell. Where hops were searched, it then settled, step by step, into any lower minimum that it reaches with its electrons kept, either over less than 0.2 eV or, if that minimum is no hop away, by a way no higher than its lowest hop. Values are for the settled form unless they say otherwise. Only forms with the H on metal were searched, and a hydroxyl beside trapped electrons may lie lower, as one did by 1.1 eV in r²SCAN in a cell of amorphous SnO₂. Further electrons count as the defect's if a metal within 4.2 Å of the H has a good share of them, so their trap may be a new bond beside it. Some starts at −1 moved metals, an O or the H by 1 to 3 Å to make room for one, and how fast such a form arises is unknown. The learned potential followed up only the first round of those starts, and only where that gave a new or lower form. A formation energy has the Fermi level at the conduction edge, counts O from ½O₂ and H from ½H₂ at rest, and has Kumagai and Oba's correction for a charge's images. A level (q/q′) is the Fermi level at which those charges tie. Levels are counted from the same method's conduction edge in the perfect cell, with its atoms at rest, so a negative one is in the gap and a positive one in the band. That edge is at Γ, from a 2×2×2 mesh. Electrons that spread over more than a quarter of the atoms are the band's, and give no value. Atoms' shares and charges, lengths and harmonic wavenumbers are r²SCAN's. A free energy adds the ideal gas and three modes for each atom that comes or goes, and no other change in the film's vibrations or edges. To see whether the glass itself had relaxed, each full shell's form was undone, with any missing O put back in the best of up to 25 holes. A form one hop away wasn't, and may include such a gain. It's the end of one of the lowest few hops, and others may end lower. A metal counts as bonded to O and to H within 2.6 and 2.35 Å for Sn and 2.5 and 2.25 Å for Zn. A bond to O is broken or made if it passes that by 0.15 Å on both sides. Coordinates are in Å from the O, the vacant site, the H or the middle of two H.", "film's_making": "The film is modelled by 6 cubic and periodic cells of 154 atoms, with no surface and no hydrogen of their own. They're fully oxidised (Sn at +4, Zn at +2), so no cation dopes them, and they have no carriers. A learned potential cooled each from a melt, at 30 K/ps from 1,900 to 700 K, at no pressure. Its cations began mixed at random, and cells so small can't show whether they would separate. 1 more of this film's cells was dropped for beginning to crystallise. r²SCAN relaxed the cells to zero pressure, though a cube keeps a shear stress, mostly of 1 to 2 GPa, and aged them: it put a vacancy (neutral, and +2) or a proton at each O, or a hydride beside each metal atom, relaxed, undid that and relaxed again, and kept forms that were over 0.04 eV lower with no O–O or metal–metal bond. A wider search can still find lower ones. A sputtered or ALD film isn't made so, and its structure may differ.", "known_errors": "A random sample of defects was repeated, across some tens of amorphous oxides of In or Sn with various other cations. At the same structures, 34 r²SCAN levels differed in VASP by 0.03 eV, and 70 formation energies by 0.05 (root mean squares; 2 and 4% of the gap). From each method's conduction edge, 136 levels lay on average 0.53 eV higher in r²SCAN than in the RPA with G₀W₀'s edge, and 0.38 higher in HSE06 (20 and 14% of G₀W₀'s gap). DD-PBE0's and HISS's differed from the RPA's by 2 and 4% of it (root mean squares), though their gaps are 19 and 23% wider. None of those was a one-electron level, or that of a hydroxyl's own search. The following tests are of the same methods in amorphous In–Ga–Zn oxides, and not in this film. At 34 sites r²SCAN's search was repeated with twice the effort and another seed. Of their 60 forms, 49 kept their energy within 0.05 eV. Seven came out lower, by up to 0.4 eV (about 30% of r²SCAN's gap), and four higher, by up to 0.75. Forms in five compositions were relaxed again in cells eight times as large, in r²SCAN at the lower cutoff and with no new search. Some bare vacancies then gave their electrons to the band, and fell by 0.4 to 1.5 eV (30% of r²SCAN's gap or more), so the small cell can hold forms that a film wouldn't. They were all three neutral ones whose filled level lay within 0.3 eV of the conduction edge, three of 13 from there to 0.7, and seven of nine at +1 within 0.6, but none of 13 deeper forms. With electrons kept at the defect, 39 levels moved by 0.05 eV (root mean square; 4% of that gap), and 81 formation energies by 0.06, but 20 others, in which more than five atoms move over 0.5 Å, by 0.18 (15%). Those tests were made before starts that rearrange the film were added at −1. With about twice the starts, that form's energy then stayed within 0.05 eV at 11 of 16 sites, fell at two, by up to 0.7 eV (about half of r²SCAN's gap), and rose at three, by up to 0.5. In cells eight times as large, 20 forms with two electrons trapped beside one H were relaxed again too. Five of the nine whose filled level lay over r²SCAN's conduction edge or within 0.3 eV of it gave them to the band, but none of 11 deeper ones. With their electrons kept, their levels moved by 0.05 eV (root mean square; 3% of r²SCAN's gap).", "lab_check": "Nothing that this method gives for defects in this film has been checked against measurements. Against six measured amorphous oxides with Sn or Mg, HSE06's gaps were on average 31% too narrow, and HISS's and DD-PBE0's 12 and 15% off (root mean squares). What follows is of the same method in oxides of In, Ga and Zn alone. We found no measured thermodynamic level or formation energy of this defect in an amorphous film, so those and their trends with composition are unchecked. In crystalline ZnO, r²SCAN makes H on an O site a shallow donor, as is observed. Five of hydrogen's harmonic wavenumbers in crystalline ZnO and In₂O₃ were 5.3% from measured ones in r²SCAN (root mean square, with the stretches' anharmonicity taken out), which just misses our bar of 5%. This defect's two were 8% low and 5% high. HSE06's gap of amorphous InGaZnO₄ is 21% under measured ones, and DD-PBE0's and HISS's are 8 to 9% over.", "cell": {"atoms": "Sn22 Zn44 O88", "side_Å": 12.32, "film's_density_g/cm³": 5.98}, "site": "cell 4, site 112 (SnZn2), an O that was chosen at random, apart from its cell's others", "that_O_in_the_perfect_film": {"its_metals_(and_how_many_O_each_has)": "Zn at 1.92 Å (4 O), Zn at 1.95 Å (5 O), Sn at 1.98 Å (5 O)", "Bader_charge_e": -1.28, "electron's_potential_energy_over_the_mean_at_O_eV": 0.09, "atoms_within_3.5_Å_xyz": "O 0.00 0.00 0.00; Zn 0.95 -1.06 1.28; Zn 0.72 0.36 -1.78; Sn -1.91 -0.27 0.46; O -1.04 -1.53 1.96; Zn -0.81 2.57 -0.46; O 2.48 -0.43 -1.36; O -2.30 -1.51 -1.05; O -0.13 2.60 1.40; O 0.76 2.33 -1.70; O -0.89 -0.15 -2.84; O -2.50 1.66 0.08; O 1.15 0.07 2.87; Zn -0.89 -2.12 -2.20; Zn 1.44 1.88 2.29; O 2.12 -2.58 0.97"}, "cell's_gap_eV": {"r²SCAN": 1.11, "HSE06": 2.22, "DD-PBE0": 3.1, "HISS": 3.15, "HSE06, relaxed": 2.28}, "calculated_static_permittivity_in_the_correction": 14.5, "charges": [{"charge": "+1", "starting_structures": "28", "hydrogen_is": "H on metal", "hydrogen": [{"nearest_O_Å": 2.567, "its_metals": "Zn at 1.70 Å (3 O), Zn at 1.92 Å (4 O), Sn at 2.14 Å (5 O)", "Bader_charge_e": -0.47}], "from_the_chosen_site_Å": 0.54, "film's_change": {"furthest_move": "O by 1.14 Å", "move_over_0.5_Å": "2 O and 1 Zn", "bonds_broken": "2 Sn–O and 2 Zn–O", "bonds_made": "1 Sn–O and 1 Zn–O"}, "atoms_within_3.5_Å_xyz": "H 0.00 0.00 0.00; Zn 0.70 -0.62 1.42; Zn 0.48 0.64 -1.74; Sn -2.01 0.34 0.65; O 2.25 -0.01 -1.23; O -0.89 2.06 1.29; O -1.28 -1.02 2.10; O -2.32 -1.21 -0.58; O -1.20 0.17 -2.69; Zn -1.23 -1.76 -2.07; O 1.86 -2.15 1.11; O 0.42 -2.65 -1.48; O 0.50 2.57 -1.60; O 0.86 0.50 3.00; O -2.62 1.72 -0.68; Sn 2.26 -2.03 -1.01; Zn -1.16 2.98 -0.60; Zn 0.85 2.31 2.38", "H's_wavenumbers_cm⁻¹": [1317, 986, 692], "formation_energy_eV": {"r²SCAN": 2.46, "HSE06": 2.48, "DD-PBE0": 2.88, "HISS": 3.12, "HSE06, relaxed": 2.5}, "of_which_the_images'_correction_in_r²SCAN_eV": 0.06, "to_add_for_a_free_energy_eV": {"for its O, against 0.2 bar of O₂": {"100 °C": -0.39}, "for its H, against 0.05 bar of H₂": {"100 °C": 0.3}, "note": "Those two gases can't be in equilibrium together. In H₂, water sets a far lower potential for O, which wasn't calculated."}}, {"charge": "0", "starting_structures": "11, of which 2 gave electrons to the conduction band", "hydrogen_is": "H on metal", "hydrogen": [{"nearest_O_Å": 2.524, "its_metals": "Zn at 1.66 Å (3 O), Zn at 1.80 Å (4 O)", "Bader_charge_e": -0.46}], "trapped_electrons": {"of_the_highest_filled_level": "Sn with 4 O has 25% (and gains 0.53 e)"}, "from_the_chosen_site_Å": 0.57, "film's_change": {"furthest_move": "O by 0.21 Å"}, "trapped_electrons'_Kohn–Sham_level_eV": {"r²SCAN": 0.32, "HSE06": -0.2, "DD-PBE0": -0.98, "HISS": -0.73, "HSE06, relaxed": -0.31}, "formation_energy_eV": {"r²SCAN": 4.0, "HSE06": 3.91, "DD-PBE0": 3.96, "HISS": 4.33, "HSE06, relaxed": 3.91}}, {"charge": "−1", "starting_structures": "122, of which 53 gave electrons to the conduction band, 7 went to another place or bonding and 4 trapped their charge elsewhere in the film", "hydrogen_is": "H on metal", "hydrogen": [{"nearest_O_Å": 2.605, "its_metals": "Zn at 1.72 Å (4 O), Zn at 1.73 Å (3 O)", "Bader_charge_e": -0.48}], "trapped_electrons": {"of_the_highest_filled_level": "Sn with 3 O has 24% (and gains 1.09 e), Zn with 3 O has 5% (and gains 0.10 e)", "closest_of_those_metals": "Sn–Zn at 3.03 Å, against 3.40 in the perfect film"}, "from_the_chosen_site_Å": 0.44, "film's_change": {"furthest_move": "O by 3.21 Å", "move_over_0.5_Å": "2 O and 1 Zn", "bonds_broken": "1 Sn–O and 4 Zn–O", "bonds_made": "4 Zn–O"}, "atoms_within_3.5_Å_xyz": "H 0.00 0.00 0.00; Zn 0.29 -1.15 1.26; Zn 0.26 0.42 -1.66; Sn -2.48 -0.18 0.18; O 2.16 -0.16 -1.44; O -1.70 -0.94 2.03; O 0.74 0.19 2.76; O 0.39 2.41 -1.64; O -0.50 2.73 1.35; Zn -1.23 2.79 -0.52; O -1.33 0.29 -2.79; O -0.63 -2.95 0.75; O 1.94 -2.26 0.91; Zn 1.08 1.99 2.23; Zn -1.38 -2.73 -1.01; O 0.38 -2.64 -1.83; Sn 2.21 -2.17 -1.19; O -2.89 1.89 0.11", "H's_wavenumbers_cm⁻¹": [1502, 734, 652], "trapped_electrons'_Kohn–Sham_level_eV": {"r²SCAN": -0.63, "HSE06": -1.35, "DD-PBE0": -2.17, "HISS": -1.97, "HSE06, relaxed": -1.34}, "formation_energy_eV": {"r²SCAN": 4.42, "HSE06": 4.01, "DD-PBE0": 3.66, "HISS": 3.95, "HSE06, relaxed": 3.96}, "of_which_the_images'_correction_in_r²SCAN_eV": 0.13, "to_add_for_a_free_energy_eV": {"for its O, against 0.2 bar of O₂": {"100 °C": -0.39}, "for its H, against 0.05 bar of H₂": {"100 °C": 0.29}, "note": "Those two gases can't be in equilibrium together. In H₂, water sets a far lower potential for O, which wasn't calculated."}}], "level_(+1/−1)_from_the_conduction_edge_eV": {"r²SCAN": 0.98, "HSE06": 0.76, "DD-PBE0": 0.39, "HISS": 0.42, "HSE06, relaxed": 0.73}, "stable_charge_at_the_conduction_edge,_before_any_hop": {"r²SCAN": "+1", "HSE06": "+1", "DD-PBE0": "+1", "HISS": "+1", "HSE06, relaxed": "+1"}, "those_methods_agree_on_it": true, "notes": ["At charge 0, in r²SCAN, HSE06 and relaxed HSE06, the highest filled level lies over the conduction edge or within 0.6 eV of it, so in a larger cell the band may take its electrons.", "At charge −1, a start in which the vacancy or its H went to another place or bonding lay 0.1 eV lower in the search.", "At charge −1, the film doesn't go back once the defect is undone, but in r²SCAN stays 0.08 eV over where it began."], "note_on_the_runs": "A run of rough relaxations has up to four, with the time of all and the steps of the longest.", "run_times": ["rough r²SCAN relaxations of a search, in our DFT code, 72 runs (154 atoms): 88 to 1,438 s each on 4 vCPUs (AMD EPYC, AMD EPYC 9755, Intel Xeon).", "relaxations with a learned potential, and not DFT, 2 runs (154 atoms): 6 s each on one shared H100.", "r²SCAN relaxation and single point, in our DFT code, 8 runs (154 atoms): 128 to 518 s each on 8 vCPUs (AMD EPYC, AMD EPYC 9755, Intel Xeon).", "single points in HSE06, DD-PBE0, HISS, with the search for lower states, in our DFT code, 6 runs (154 atoms): 38 to 119 s each on one H100.", "HSE06 relaxation and single point, in our DFT code, 6 runs (154 atoms): 22 to 71 s each on one H100.", "r²SCAN force constants by finite differences, in our DFT code, 3 runs (154 atoms): 205 to 304 s each on 8 vCPUs (AMD EPYC, AMD EPYC 9755).", "the molecule O₂ in each method, in our DFT code (2 atoms): 188 s on 8 vCPUs (Intel Xeon).", "the molecule H₂ in each method, in our DFT code (2 atoms): 237 s on 8 vCPUs (Intel Xeon).", "single points in r²SCAN, HSE06, DD-PBE0, HISS, with the search for lower states, in our DFT code (154 atoms): 104 s on one H100.", "single points in HSE06, with the search for lower states, in our DFT code (154 atoms): 38 s on one H100."]}